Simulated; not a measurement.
{"formula": "LiLa(CO3)2", "space_group": "C2/c", "property": "lattice thermal conductivity", "of": {"temperature_K": 600}, "method": {"name": "the phonons' Boltzmann equation with three-phonon, four-phonon and isotope scattering, and wave-like tunnelling between branches, on forces from r²SCAN", "program": "The DFT code, and phono3py 4.13, with our own scripts for the force constants, the four-phonon rates and the isotopes' scattering", "known_error": "In our test of r²SCAN near 300 K on 7 crystals with such strongly damped phonons, it was typically a factor of 1.4 from the measured value, and mostly too low. Our first tests had four-phonon rates from the quartic constants alone. With this record's method, on r²SCAN's or r²SCAN+rVV10's forces from the DFT code, 68 crystals' conductivities near 300 K lay a median of 12% above their measured values, and missed them by a factor of 1.3 on average. Most of those have no molecular ion."}, "notes": ["The crystal is taken as perfectly ordered, and any mixing of its elements on one kind of site, as in a solid solution, would usually lower the conductivity, and greatly if their masses differ widely.", "The conductivity is a mean over directions, for the perfect lattice as it is at 0 K, whether or not that survives to this temperature.", "The force constants were fitted to the forces in 70 randomly displaced supercells, with Born charges found by perturbation theory with r²SCAN.", "The strongest bonds set the cubic forces' share, which says little of a loosely held atom.", "The carriers' medians are weighted by the heat that each mode carries, and that of the free path needn't be the product of the other two. These medians follow whichever modes still carry the heat, so more scattering can raise them.", "Branches are counted from the lowest at each wavevector.", "The phonons' mesh has 350 wavevectors, and a listed mode's share of the heat is that of all its equivalent wavevectors together. The modes nearest Γ also stand for the longer waves that the mesh misses, so their shares, and those of the lowest frequencies, depend on the mesh.", "Tunnelling between branches is in the conductivity, and is left out of the shares of the heat and of the medians.", "An element's sites are numbered in the order in which the structure lists them.", "Wavevectors q are in the reciprocal axes of the conventional cell.", "The remaining notes are on the crystal's structure and ground state.", "The gap in r²SCAN is typically 20 to 30% too narrow, by our tests."], "caution": "Some of these results are doubtful; see the notes after them.", "values": {"conductivity_W_per_m_K": 1.6, "conductivity_by_axis_W_per_m_K": {"a": 1.9, "b": 1.4, "c": 1.4}, "principal_conductivities_W_per_m_K": [1.4, 1.4, 2.1], "isotopically_pure_conductivity_W_per_m_K": 1.6, "conductivity_in_100_nm_grains_W_per_m_K": 1.5, "conductivity_by_axis_within_one_100_nm_grain_W_per_m_K": {"a": 1.7, "b": 1.2, "c": 1.3}, "frequency_below_which_heat_is_carried_in_100_nm_grains_cm-1": {"50%": 65, "90%": 238}, "percent_of_heat_by_the_lowest_three_branches_in_100_nm_grains": 70, "lattice_thermal_diffusivity_mm2_per_s": 0.54, "isochoric_heat_capacity_MJ_per_m3_K": 3.01, "heat_carriers": {"median_free_path_nm": 8.4, "median_speed_km_per_s": 2.8, "median_lifetime_ps": 2.5, "percent_of_heat_capacity_that_carries_half_the_heat": 0.66}, "frequency_below_which_heat_is_carried_cm-1": {"50%": 61, "90%": 221}, "percent_of_heat_by_frequency_cm-1": {"0 to 50": 35, "50 to 100": 40, "100 to 150": 8, "150 to 200": 5, "200 to 250": 4, "250 to 300": 2, "300 to 350": 1, "350 to 400": 0, "400 to 450": 0, "over 450": 5}, "percent_of_heat_by_branch": {"1": 25, "2": 25, "3": 24, "4": 2, "5": 2, "6": 2, "7 to 60": 20}, "modes_that_carry_the_most_heat": [{"branch": 3, "at": "q = (1/5, 0, −1/7)", "equivalent_wavevectors": 2, "frequency_cm-1": 42, "speed_km_per_s": 5.4, "lifetime_ps": 9.1, "percent_of_heat": 3.8}, {"branch": 3, "at": "q = (0, 1/5, 0)", "equivalent_wavevectors": 2, "frequency_cm-1": 50, "speed_km_per_s": 5.6, "lifetime_ps": 6.1, "percent_of_heat": 3.5}, {"branch": 3, "at": "q = (1/5, 0, 0)", "equivalent_wavevectors": 2, "frequency_cm-1": 55, "speed_km_per_s": 6.6, "lifetime_ps": 5.2, "percent_of_heat": 3.5}, {"branch": 2, "at": "q = (1/5, 1/5, 0)", "equivalent_wavevectors": 4, "frequency_cm-1": 36, "speed_km_per_s": 3.0, "lifetime_ps": 11, "percent_of_heat": 2.8}, {"branch": 1, "at": "q = (1/5, 1/5, −1/7)", "equivalent_wavevectors": 4, "frequency_cm-1": 30, "speed_km_per_s": 2.5, "lifetime_ps": 14, "percent_of_heat": 2.4}, {"branch": 1, "at": "q = (0, 0, 1/7)", "equivalent_wavevectors": 2, "frequency_cm-1": 26, "speed_km_per_s": 3.2, "lifetime_ps": 14, "percent_of_heat": 2.2}, {"branch": 3, "at": "q = (0, 0, 1/7)", "equivalent_wavevectors": 2, "frequency_cm-1": 49, "speed_km_per_s": 5.8, "lifetime_ps": 3.6, "percent_of_heat": 1.9}, {"branch": 3, "at": "q = (1/5, 1/5, −1/7)", "equivalent_wavevectors": 4, "frequency_cm-1": 64, "speed_km_per_s": 5.1, "lifetime_ps": 2.5, "percent_of_heat": 1.8}], "heat_capacity_weighted_anharmonic_linewidth_percent_of_frequency": 5.3, "that_linewidth_without_four_phonon_scattering_percent": 3.1, "cubic_forces_at_classical_thermal_displacements_percent_of_harmonic": 19, "four_phonon_percent_of_heat_carrying_phonons_scattering": 12, "tunnelling_percent_of_conductivity": 27}, "structure": {"cell": {"a": 10.175, "b": 7.874, "c": 6.884, "beta": 124.78}, "sites": [["Li", "4e", 0, 0.2475, 0.25], ["La", "4e", 0, 0.8053, 0.25], ["C", "8f", 0.2321, 0.4425, 0.6273], ["O", "8f", 0.1211, 0.0852, 0.1961], ["O", "8f", 0.1237, 0.3308, 0.5592], ["O", "8f", 0.2029, 0.4147, 0.0211]], "relaxed_in": "r²SCAN", "starting_structure": "a calculated one from the Materials Project"}, "ground_state": {"method": "r²SCAN", "program": "dft", "energy_above_hull_meV_per_atom": 0, "magnetic_order": "none"}, "notes_on_the_results": {"notes": ["The isotopes' scattering is by Tamura's formula, with each atom's density of modes from our own sum over 16,666 wavevectors, in place of phono3py's widths.", "The four-phonon rates are our own sum of the golden rule. Beside the quartic constants, their amplitude has the cubic ones in second order, which cancel much of the quartic term where stiff bonds swing.", "Resonances, which the three-phonon rates already count, are subtracted from the four-phonon ones, and a rate that then falls below zero is set to zero.", "The direction of the lowest principal value lies along b.", "The conductivity would be 12% higher without four-phonon scattering, and unchanged in the relaxation-time approximation.", "Our own correction for the longest sound waves, which phono3py's mesh samples poorly, gives 12% of the conductivity.", "The grains' walls are taken to scatter every phonon. The conductivity in grains includes 0.44 W/(m K) of tunnelling, which was calculated again with the walls' scattering added to the modes' widths. The values by axis within one grain include tunnelling.", "Tunnelling isn't calculated again for the mean values without four-phonon scattering and with one isotope of each element, but is held at 0.44 W/(m K).", "By the fitted force constants, the lowest optical mode at Γ is 105 cm⁻¹, moving the atoms mostly along c, with 78% of its kinetic energy on La and 20% on O (13% on O2); and the lowest mode of the waves that double the cell, at the zone-boundary point q = (1, 0, 0), is 65 cm⁻¹, moving the atoms mostly along c, with 53% of its kinetic energy on La and 42% on O (18% on O3 and 15% on O2). A mode can be low because its atoms are heavy, so these shares needn't show which atom is held most loosely.", "At 600 K its phonons are strongly damped. Heat then also shifts their frequencies, which is left out, and can change the value by a third or more.", "A separate calculation of its harmonic spectrum, by frozen waves, found no imaginary mode at its own wavevectors."]}, "run_times": {"this_property": ["Drawing of randomly displaced supercells: 2 s on 4 vCPUs (AMD EPYC).", "r²SCAN single point, 66 runs: from 7 s (60 atoms, 2×2×2 k-mesh) to 28 s (100 atoms, 4 k-points) on 16 vCPUs, summing to 14 min.", "r²SCAN single point, 8 runs: from 12 s (60 atoms, 4 k-points) to 19 s (100 atoms, 2 k-points) on 4 vCPUs (AMD EPYC), summing to 2.0 min.", "r²SCAN DFPT permittivity and Born charges with their ground state (20 atoms, 48 k-points, further k-points of its own for the field's response): 13 s on 16 vCPUs (AMD EPYC).", "phono3py and our own script, phonon Boltzmann transport with three-phonon scattering and randomly sampled four-phonon processes, after a fit of force constants to given forces (20 atoms, 350 three-phonon q-points): 15 min on 16 vCPUs (Intel Xeon).", "Together these used 7.8 vCPU-hours."]}}